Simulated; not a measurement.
{"film": "amorphous In–Ga oxide (In:Ga = 1:1)", "defect": "one added H", "method": "Plane-wave PAW DFT in VASP 6.6.1, with the potentials In_d, Ga_d_GW, Zn, O and H, at 450 eV, in a periodic amorphous cell of about 72 metal atoms, made self-consistent at the one k-point (¼, ¼, ¼). Each run begins with a rough one in PBEsol, which in a charged cell gives a BRMIX warning, as it starts from neutral atoms. Every run is a single point at a structure that r²SCAN relaxed in our DFT code, in a cell that a learned potential had quenched. A defect's structure is a minimum from a search about one site. It needn't be the lowest there, nor its charge the stable one. The cell has one defect for about 100 O, and a uniform background cancels any charge. Its O are matched to the perfect film's by the least movement, which also names any vacant site, and a distance from the defect is from the nearest of that site and its H. The O K edge is the absorption of X-rays by one O's 1s electron, in the dipole approximation, as the mean of three polarisations. The cell is made self-consistent, without spin, with a whole 1s electron or half of one taken from that O and from the cell, in the meta-GGA r²SCAN or LAK. With that density held, the empty levels are found at four special k-points. A line's energy is its level, plus the cost in total energy of the whole hole in the same functional, plus one constant for each method, which puts crystalline ZnO's highest peak at 537.6 eV, the median of seven published spectra, which span 1.1 eV. Lines are Gaussians, 1 eV wide at half height, and there are no vibrations or excitations of a second electron. Everything is for 528 to 548 eV. The edge is where the cross-section first reaches 0.25 Mb, the mean energy is weighted by it, and a peak is a maximum that stands out by 3% of the highest. An initial-state shift is the depth of r²SCAN's 1s level with no hole, less the mean in the perfect cell. For that, the levels of the half of the atoms that lie furthest from the defect are aligned with the perfect cell's. The O is the hydroxyl's, or at a vacancy the one within 4 Å whose level the vacancy changes most, up or down. It's compared with the O at the same site of the perfect film. A film's spectrum would be the mean over all its O. The initial-state shifts aren't corrected for the charged defect's periodic images or background. In, Ga and Zn count as bonded to O within 2.65, 2.35 and 2.5 Å, and to H within 2.45, 2.2 and 2.25, and H to O within 1.3.", "film's_making": "The film is modelled by 8 cubic, periodic and stoichiometric cells of 180 atoms, with no surface and no hydrogen of their own. A learned potential cooled each from a melt, at 10 K/ps from 1,900 to 700 K, at no pressure. r²SCAN relaxed the cells to zero pressure, though a cube keeps a shear stress of about 1 GPa, and aged them: it put a vacancy (neutral, and +2) or a proton at each O, or a hydride beside each metal atom, relaxed, undid that and relaxed again, and kept any form that was over 0.04 eV lower with no O–O or metal–metal bond. A wider search can still find lower ones. A sputtered or ALD film isn't made so, and its structure may differ.", "known_errors": "At three sites in r²SCAN with a whole hole, a 3×3×3 mesh in place of the four k-points changed the cross-section by 1% on average, and moved the edge and peaks by at most 0.1 eV, though a faint peak can come or go. No larger cell was tried, and no second code has repeated a spectrum.", "lab_check": "Six measured peaks of crystalline β-Ga₂O₃, In₂O₃ and Mg(OH)₂ were compared with our nearest ones. On the scale that we had fixed beforehand, from the highest peaks of ZnO and MgO, r²SCAN's with a whole hole were 1.0 eV off on average, or 30% of the peaks' spacing, which misses our bar of 15%. That matched different peaks of MgO, so after seeing the spectra we set the scale here on ZnO alone. On it the miss is 0.5 eV (15%) with a whole hole in either functional, which is no fresh test. Half a hole does as well on the oxides, but gives no separate first peak in the hydroxide. The heights weren't checked, and we found no measured spectrum of a film like these or of a defect.", "series": "O K edges: added H atoms in amorphous In–Ga oxide (In:Ga = 1:1)", "cell": {"name": "cell 2, site 102", "atoms_with_no_defect": "In36 Ga36 O108", "side_Å": 13.21, "film's_density_g/cm³": 6.02}, "charge": "+1", "hydrogen_is": "a hydroxyl", "atoms_within_4_Å_of_the_defect_or_described_below,_by_their_numbers_in_this_cell,_xyz_in_Å": "H 180: 0.00 0.00 0.00; O 102: -0.65 0.24 0.75; O 172: 0.77 -0.30 -1.25; Ga 38: -2.34 0.36 -0.19; Ga 53: 0.38 1.55 -1.95; In 28: -0.76 -2.31 0.71; O 123: 1.19 -1.89 1.29; In 25: -0.14 2.28 1.30; O 97: -1.54 1.23 -1.80; O 111: -2.37 -1.45 -0.41; O 92: 0.69 2.76 -0.56; O 152: 1.87 1.53 1.85; Ga 63: 0.46 -1.87 -2.39; In 22: 1.67 -0.34 2.65; In 19: 2.84 -0.55 -1.36; O 114: -0.25 -3.12 -1.26; O 139: 2.23 1.46 -2.46; O 122: -1.09 1.66 3.06; O 155: -0.97 -1.27 -3.32; O 128: -2.04 3.08 0.22; O 158: -1.68 -1.94 2.69; O 82: -3.48 0.41 1.47", "about_this_form": ["The perfect film here is a lower form of the cell, to which the search for this defect led."], "O": "atom 102", "is": "a hydroxyl's O", "neighbours_(and_how_many_O_each_metal_has)": "Ga at 1.94 Å (5 O), In at 2.18 Å (6 O), In at 2.54 Å (6 O); H at 1.022 Å", "from_the_defect_Å": 1.02, "in_the_perfect_film": "Ga at 1.88 Å (5 O), In at 2.14 Å (6 O), In at 2.35 Å (6 O), In at 2.50 Å (6 O)", "moved_from_there_Å": 0.39, "initial-state_shift_in_r²SCAN_eV": 0.71, "of_which_the_change_from_the_perfect_film_eV": 1.15, "absorption_in_the_perfect_film": {"cross-section_in_Mb_at_every_0.5_eV_from_528_eV": {"r²SCAN, whole hole": "0.00 0.00 0.00 0.00 0.01 0.03 0.08 0.20 0.35 0.58 0.89 1.21 1.29 0.91 0.53 0.41 0.42 0.50 0.52 0.56 0.63 0.75 0.87 0.83 0.70 0.63 0.56 0.47 0.43 0.40 0.37 0.39 0.41 0.38 0.35 0.33 0.35 0.39 0.37 0.35 0.35", "r²SCAN, half a hole": "0.00 0.00 0.00 0.01 0.03 0.07 0.15 0.24 0.34 0.46 0.73 1.19 1.41 1.14 0.73 0.57 0.58 0.59 0.56 0.58 0.66 0.83 1.00 1.03 0.93 0.82 0.69 0.60 0.54 0.49 0.48 0.50 0.49 0.44 0.40 0.42 0.47 0.45 0.41 0.40 0.41", "LAK, whole hole": "0.00 0.00 0.00 0.00 0.01 0.03 0.09 0.20 0.34 0.55 0.86 1.17 1.27 0.91 0.53 0.40 0.41 0.48 0.50 0.52 0.58 0.70 0.82 0.80 0.68 0.62 0.55 0.46 0.43 0.41 0.39 0.39 0.39 0.37 0.35 0.33 0.36 0.38 0.36 0.34 0.34"}, "peaks_in_eV_(and_Mb)": {"r²SCAN, whole hole": "533.8 (1.32), 539.1 (0.88)", "r²SCAN, half a hole": "533.9 (1.41), 539.3 (1.04), 546.1 (0.47)", "LAK, whole hole": "533.8 (1.29), 539.1 (0.84), 546.5 (0.38)"}, "edge_eV": {"r²SCAN, whole hole": 531.69, "r²SCAN, half a hole": 531.55, "LAK, whole hole": 531.7}, "mean_energy_eV": {"r²SCAN, whole hole": 538.55, "r²SCAN, half a hole": 538.76, "LAK, whole hole": 538.57}}, "absorption_with_the_defect": {"cross-section_in_Mb_at_every_0.5_eV_from_528_eV": {"r²SCAN, whole hole": "0.00 0.00 0.00 0.00 0.00 0.00 0.00 0.00 0.01 0.04 0.13 0.25 0.41 0.63 0.86 0.96 0.79 0.59 0.62 0.74 0.87 0.94 0.99 1.11 1.19 1.27 1.19 0.92 0.69 0.60 0.58 0.53 0.43 0.35 0.32 0.34 0.34 0.32 0.30 0.30 0.33", "r²SCAN, half a hole": "0.00 0.00 0.00 0.00 0.00 0.00 0.00 0.01 0.04 0.09 0.17 0.24 0.34 0.48 0.77 0.99 0.83 0.60 0.57 0.63 0.72 0.74 0.74 0.81 1.00 1.26 1.43 1.37 1.15 1.05 1.06 0.90 0.65 0.50 0.49 0.48 0.45 0.42 0.38 0.39 0.42", "LAK, whole hole": "0.00 0.00 0.00 0.00 0.00 0.00 0.00 0.00 0.01 0.04 0.11 0.22 0.35 0.56 0.78 0.93 0.86 0.65 0.62 0.73 0.83 0.93 0.98 1.07 1.12 1.18 1.17 0.94 0.72 0.60 0.56 0.54 0.46 0.37 0.32 0.32 0.33 0.32 0.30 0.30 0.33"}, "peaks_in_eV_(and_Mb)": {"r²SCAN, whole hole": "535.4 (0.96), 540.6 (1.27)", "r²SCAN, half a hole": "535.5 (0.99), 541.1 (1.44)", "LAK, whole hole": "535.6 (0.94), 540.7 (1.20)"}, "edge_eV": {"r²SCAN, whole hole": 533.49, "r²SCAN, half a hole": 533.54, "LAK, whole hole": 533.61}, "mean_energy_eV": {"r²SCAN, whole hole": 539.76, "r²SCAN, half a hole": 540.4, "LAK, whole hole": 539.82}}, "change_from_the_perfect_film_eV": {"edge": {"r²SCAN, whole hole": 1.8, "r²SCAN, half a hole": 1.98, "LAK, whole hole": 1.91}, "mean energy": {"r²SCAN, whole hole": 1.21, "r²SCAN, half a hole": 1.65, "LAK, whole hole": 1.25}}, "run_times": ["r²SCAN ground state, with core levels and field gradients, in VASP, 2 runs (180 to 181 atoms): 596 to 626 s each on 16 vCPUs (Intel Xeon).", "r²SCAN single point with a core hole, and its absorption at that density, in VASP, 2 runs (180 to 181 atoms): 2,347 to 3,557 s each on 16 vCPUs (AMD EPYC, Intel Xeon).", "r²SCAN single point with half a core hole, and its absorption at that density, in VASP, 2 runs (180 to 181 atoms): 1,634 to 2,337 s each on 16 vCPUs (AMD EPYC).", "LAK single point with a core hole, and its absorption at that density, in VASP, 2 runs (180 to 181 atoms): 3,231 to 4,320 s each on 16 vCPUs (AMD EPYC).", "LAK ground state, with core levels and field gradients, in VASP, 2 runs (180 to 181 atoms): 580 to 1,113 s each on 16 vCPUs (AMD EPYC)."]}